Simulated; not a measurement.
{"formula": "RbPSeS2", "space_group": "Immm", "property": "relaxed structure and formation energy", "method": {"name": "r²SCAN+rVV10", "program": "dft"}, "notes": ["A learned potential took the relaxation's first steps, and DFT finished it. No distortion of lower symmetry was looked for, except any that an order of spins or orbitals brings, so the crystal may be unstable against one.", "The hull is built from a list of measured and predicted phases of these elements, in the same method. Most of those were relaxed by a learned potential and then loosely by DFT, which in a few left the potential's cell as it was.", "Our list of phases has no other structure of this formula, so none was compared.", "The gap in r²SCAN+rVV10 is typically 20 to 30% too narrow, by our tests."], "values": {"formation_energy_eV_per_atom": -0.755, "energy_above_hull_meV_per_atom": 7, "cohesive_energy_eV_per_atom": 3.4, "band_gap_eV": 1.61, "gap_is_direct": false, "least_direct_gap_eV": 1.63, "density_g_per_cm3": 3.12, "volume_Å3_per_atom": 27.6, "magnetic_order": "none", "dimensions_of_bonding": 3, "is_polar": false, "nearest_neighbours_Å": {"P–S": 1.98, "P–Se": 2.31, "Rb–S": 3.5}, "neighbours": {"Rb": "8 S (4 at 3.50 and 4 at 3.72 Å) and 2 Se at 3.53 Å", "P": "2 S at 1.98 Å (118° apart) and 2 Se at 2.31 Å", "Se": "2 P at 2.31 Å (86° apart) and 2 Rb at 3.53 Å", "S": "1 P at 1.98 Å and 4 Rb (2 at 3.50 and 2 at 3.72 Å)"}, "shortest_distances_of_other_pairs_Å": {"Rb–P": 3.84, "Rb–Rb": 3.93}, "lowest_mixture_of_other_formulas": [{"formula": "Rb2P2S6", "space_group": "Immm", "share_of_atoms": 0.667, "formation_energy_eV_per_atom": -0.821, "structure_is_from": "the Materials Project"}, {"formula": "RbPSe3", "space_group": "P3_121", "share_of_atoms": 0.333, "formation_energy_eV_per_atom": -0.645, "structure_is_from": "the Materials Project"}], "energy_above_that_mixture_meV_per_atom": 7}, "structure": {"cell": {"a": 7.034, "b": 8.296, "c": 9.46}, "sites": [["Rb", "4g", 0, 0.2628, 0], ["P", "4i", 0, 0, 0.3344], ["Se", "4h", 0, 0.2039, 0.5], ["S", "8m", 0.2417, 0, 0.2273]], "relaxed_in": "r²SCAN+rVV10", "before_relaxation": {"source": "a calculated one, made by putting other elements into a structure from the Materials Project or the Crystallography Open Database and relaxing it with the learned potential PET-OMat", "space_group": "Immm", "cell": {"a": 7.29, "b": 8.986, "c": 9.639}, "sites": [["Rb", "4g", 0, 0.2533, 0], ["P", "4i", 0, 0, 0.3353], ["Se", "4h", 0, 0.1897, 0.5], ["S", "8m", 0.2337, 0, 0.2296]]}}, "notes_on_the_results": {"notes": ["Through its 2 Se and 2 S, P shares an edge with 1 P. That count leaves out Rb.", "The formation energy is relative to bcc Rb, black P (measured enthalpies usually start from red P or else from white P, which lies higher), trigonal Se and orthorhombic S₈.", "No moments survive from a start with parallel spins.", "The band gap is indirect, from Γ to the zone-boundary point k = (0, 0.5, 0.5). The least direct gap lies at Γ. Here k is in the reciprocal axes of the conventional cell."], "on_the_method": {"known_error": "On compounds with a large volume per atom in our tests, it missed measured formation enthalpies by 0.06 eV per atom and volumes by 1.7% on average. Its competing phases and elements may have used any of our builds. Put on one zero, their energies agreed within 0.13 meV per atom in nine of ten, but about one magnetic run in fifty ended in another state."}}, "run_times": {"relaxation_and_ground_state": ["The learned potential PET-MAD, first guess at the structure, which DFT may not use (10 atoms): 10 s on 4 vCPUs (AMD EPYC).", "r²SCAN+rVV10 single point, 2 runs (10 atoms): 11 s (144 k-points) and 14 s (32 k-points, spin-polarised) on 4 vCPUs.", "r²SCAN+rVV10 relaxation (10 atoms, 32 k-points, 7 steps): 43 s on 4 vCPUs (Intel Xeon).", "r²SCAN+rVV10 single point with band energies (10 atoms, 45 k-points, bands at 51 k-points): 9 s on 16 vCPUs (AMD EPYC).", "r²SCAN+rVV10 single point with band energies (10 atoms, 45 k-points, bands at 9 k-points): 10 s on 4 vCPUs (Intel Xeon).", "Together these used 8.3 vCPU-minutes."]}}